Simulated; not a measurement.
{"formula": "CaPbLa2O6", "space_group": "R3", "property": "electric field gradients and quadrupole couplings", "method": {"name": "r²SCAN", "program": "dft", "known_error": "In our tests on 74 crystals, 83 quadrupole couplings of various elements lay typically 10% from the measured ones, and within 25% four times in five, though small ones can be far off."}, "notes": ["The gradients are for atoms at rest. Vzz is the tensor's principal value of largest size. A coupling is the size of eQVzz/h, for the isotope's tabulated quadrupole moment Q (Stone, IAEA, INDC(NDS)-0833, 2021). A site's number counts its element's sites in the structure's order.", "Spin–orbit coupling is left out, which can move the gradients at and beside Pb. In our tests it moved some heavy elements' by next to nothing, and Bi's in Bi₂Se₃ by over half.", "We haven't compared a gradient at Pb with measurement, so the known error doesn't cover it.", "The remaining notes are on the crystal's structure and ground state.", "The gap in r²SCAN is typically 20 to 30% too narrow, by our tests."], "structure": {"cell": {"a": 5.99, "c": 14.969}, "sites": [["Ca", "3a", 0, 0, 0], ["Pb", "3a", 0, 0, 0.4961], ["La", "3a", 0, 0, 0.2722], ["La", "3a", 0, 0, 0.7702], ["O", "9b", 0.0598, 0.3449, 0.5638], ["O", "9b", 0.0675, 0.6957, 0.0663]], "relaxed_in": "r²SCAN", "starting_structure": "a calculated one from the Alexandria database"}, "values": {"sites": {"Ca": {"Vzz_1e21_V_per_m2": 1.64, "asymmetry": 0.0, "isotope": "43Ca", "quadrupole_coupling_size_MHz": 1.62, "highest_NQR_line_MHz": 0.346}, "Pb": {"Vzz_1e21_V_per_m2": 3.71, "asymmetry": 0.0}, "La1": {"Vzz_1e21_V_per_m2": 13.3, "asymmetry": 0.0, "Vzz_axis": "along c", "isotope": "139La", "quadrupole_coupling_size_MHz": 66.3, "highest_NQR_line_MHz": 14.2}, "La2": {"Vzz_1e21_V_per_m2": 19.1, "asymmetry": 0.0, "Vzz_axis": "along c", "isotope": "139La", "quadrupole_coupling_size_MHz": 95.4, "highest_NQR_line_MHz": 20.4}, "O1": {"Vzz_1e21_V_per_m2": 7.5, "asymmetry": 0.23, "isotope": "17O", "quadrupole_coupling_size_MHz": 4.64, "highest_NQR_line_MHz": 1.38}, "O2": {"Vzz_1e21_V_per_m2": 5.12, "asymmetry": 0.46, "isotope": "17O", "quadrupole_coupling_size_MHz": 3.17, "highest_NQR_line_MHz": 0.914}}}, "ground_state": {"method": "r²SCAN", "program": "dft", "energy_above_hull_meV_per_atom": 41, "magnetic_order": "none"}, "run_times": {"this_property": ["r²SCAN single point with electric field gradients (10 atoms, 320 k-points): 27 s on 4 vCPUs (Intel Xeon)."]}}